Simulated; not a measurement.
{"formula": "FeSnF6·6H2O", "space_group": "R-3", "property": "Mössbauer parameters", "of": {"nucleus": "119Sn"}, "method": {"name": "r²SCAN+rVV10", "program": "dft", "known_error": "In our tests its isomer shifts missed 27 measured ones by 0.12 mm/s on average, and its splittings were typically a quarter off, and too large for tin(II)."}, "notes": ["The parameters are for atoms at rest. Velocities are for the γ ray of 23.87 keV. They are calculated without the U, on the structure and in the magnetic order that r²SCAN+U+rVV10 gave. The splitting has the sign of eQVzz, for the excited level's tabulated quadrupole moment Q of −132 mb (Stone, IAEA, INDC(NDS)-0833, 2021).", "The hyperfine field rests on the calculated magnetic order, leaves out its orbital and dipolar parts, and isn't given as a value. At Sb in Pd₂MnSb it was 15% too large (Phys. Rev. C 13, OSTI 7362589).", "The isomer shift is against CaSnO₃ or SnO₂, from the density at the nucleus by a straight line that is fitted to the measured shifts of 27 sites. How well it ranks similar crystals hasn't been tested.", "Spin–orbit coupling is left out, which can move the gradients at and beside Sn. In our tests it moved some heavy elements' by next to nothing, and Bi's in Bi₂Se₃ by over half.", "The gradients are those of the magnetic state, whose order, uneven filling of the orbitals or slight distortion can give a site a gradient or an asymmetry that the structure's symmetry forbids.", "The remaining notes are on the crystal's structure and ground state.", "In our tests on oxides, the gap in r²SCAN with a U missed measured ones by 0.5 eV on average, and was about as often too wide as too narrow.", "r²SCAN+U+rVV10 can choose the wrong magnetic order, or give one to a crystal that really has none."], "caution": "The crystal's structure or ground state is in some doubt; see the notes after the results.", "structure": {"cell": {"a": 9.559, "c": 10.088}, "sites": [["Fe", "3a", 0, 0, 0], ["Sn", "3b", 0, 0, 0.5], ["O", "18f", -0.0015, 0.1832, 0.1161], ["H", "18f", -0.004, 0.1792, 0.2124], ["H", "18f", 0.0368, 0.4306, 0.758], ["F", "18f", -0.0046, 0.8297, 0.6136]], "relaxed_in": "r²SCAN+U+rVV10 (U = 2.5 eV on Fe)", "starting_structure": "a measured one from the Crystallography Open Database"}, "values": {"sites": {"Sn": {"isomer_shift_mm_per_s": -0.28, "quadrupole_splitting_mm_per_s": 0.03, "Vzz_1e21_V_per_m2": -0.41, "asymmetry": 0, "Vzz_axis": "along c", "contact_hyperfine_field_T": null}}}, "ground_state": {"method": "r²SCAN+U+rVV10", "program": "dft", "energy_above_hull_meV_per_atom": 1, "magnetic_order": "ferromagnetic", "kind_of_order_is_decided_in_this_method": false}, "notes_on_the_results": {"notes": ["At Sn the calculation gives a contact hyperfine field of −1.7 T, counted as positive along the crystal's net spin moment.", "By Löwdin's projections, Sn's valence shell holds 0.72 s and 1.20 p electrons, of which the p orbital along the axis of Vzz holds 0.40 electrons, and the two across it 0.40 each on average. These counts move charge from anions to cations, so they compare only between sites with like neighbours, and to about 0.03 electron. In our tests an imbalance of under 0.2 electron followed the gradient poorly. In a few test crystals an s electron was worth about +3.6 mm/s of shift, and a p electron −0.4.", "The remaining notes are on the crystal's structure and ground state.", "Its volume ends 6% smaller than in the measured structure from which it began. The calculation leaves out thermal and zero-point expansion.", "The magnetic order is undecided, since the lowest states are too close to rank with confidence.", "The electrons with a U may settle in several states, and this is the lowest that a search found in this cell."]}, "run_times": {"this_property": ["r²SCAN+rVV10 single point, 3 runs (26 atoms, spin-polarised): from 12 s (54 k-points) to 20 s (160 k-points) on 16 vCPUs (Intel Xeon), summing to 50 s.", "r²SCAN+rVV10 single point with electric field gradients (26 atoms, 160 k-points, spin-polarised): 16 s on 16 vCPUs (Intel Xeon).", "Together these used 18 vCPU-minutes."]}}